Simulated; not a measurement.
{"formula": "Be2(BO3)F", "space_group": "R-3c", "property": "lattice thermal conductivity", "of": {"temperature_K": 600}, "method": {"name": "the phonons' Boltzmann equation with three-phonon, four-phonon and isotope scattering, and wave-like tunnelling between branches, on forces from r²SCAN", "program": "The DFT code, and phono3py 4.13, with our own scripts for the force constants, the four-phonon rates and the isotopes' scattering", "known_error": "In our test of r²SCAN near 300 K on 44 crystals that are bonded in three dimensions, it lay typically 13% above single crystals' measured values and 50% above polycrystals', and one in ten was off by a factor of 2. Our first tests had four-phonon rates from the quartic constants alone. With this record's method, on r²SCAN's or r²SCAN+rVV10's forces from the DFT code, 68 crystals' conductivities near 300 K lay a median of 12% above their measured values, and missed them by a factor of 1.3 on average. Most of those have no molecular ion."}, "notes": ["The conductivity is a mean over directions, for the perfect lattice as it is at 0 K, whether or not that survives to this temperature.", "The force constants were fitted to the forces in 86 randomly displaced supercells, with Born charges found by perturbation theory with r²SCAN.", "The strongest bonds set the cubic forces' share, which says little of a loosely held atom.", "The carriers' medians are weighted by the heat that each mode carries, and that of the free path needn't be the product of the other two. These medians follow whichever modes still carry the heat, so more scattering can raise them.", "Branches are counted from the lowest at each wavevector.", "The phonons' mesh has 729 wavevectors, and a listed mode's share of the heat is that of all its equivalent wavevectors together. The modes nearest Γ also stand for the longer waves that the mesh misses, so their shares, and those of the lowest frequencies, depend on the mesh. The four-phonon rates are sampled at random, so the lifetime and share of a mode that is scattered mostly that way can be far off.", "Tunnelling between branches is in the conductivity, and is left out of the shares of the heat and of the medians.", "The grains' walls are taken to scatter every phonon. The values by axis within one grain have the bulk crystal's tunnelling.", "Wavevectors q are in the reciprocal axes of the conventional cell.", "The remaining notes are on the crystal's structure and ground state.", "The gap in r²SCAN is typically 20 to 30% too narrow, by our tests."], "caution": "Some of these results are doubtful; see the notes after them.", "structure": {"cell": {"a": 4.438, "c": 24.951}, "sites": [["Be", "12c", 0, 0, 0.0629], ["B", "6a", 0, 0, 0.25], ["O", "18e", 0.3087, 0, 0.25], ["F", "6b", 0, 0, 0]], "relaxed_in": "r²SCAN", "starting_structure": "a measured one from the Crystallography Open Database"}, "values": {"conductivity_W_per_m_K": 7.0, "conductivity_by_axis_W_per_m_K": {"a": 7.5, "b": 7.5, "c": 5.9}, "isotopically_pure_conductivity_W_per_m_K": 7.1, "conductivity_in_100_nm_grains_W_per_m_K": 6.7, "conductivity_by_axis_within_one_100_nm_grain_W_per_m_K": {"a": 7.2, "b": 7.2, "c": 5.5}, "frequency_below_which_heat_is_carried_in_100_nm_grains_cm-1": {"50%": 235, "90%": 600}, "percent_of_heat_by_the_lowest_three_branches_in_100_nm_grains": 22, "lattice_thermal_diffusivity_mm2_per_s": 2.1, "isochoric_heat_capacity_MJ_per_m3_K": 3.3, "heat_carriers": {"median_free_path_nm": 3.3, "median_speed_km_per_s": 4.7, "median_lifetime_ps": 0.72, "percent_of_heat_capacity_that_carries_half_the_heat": 9.8}, "frequency_below_which_heat_is_carried_cm-1": {"50%": 231, "90%": 600}, "percent_of_heat_by_frequency_cm-1": {"0 to 100": 15, "100 to 200": 26, "200 to 300": 18, "300 to 400": 11, "400 to 500": 7, "500 to 600": 13, "600 to 700": 5, "over 700": 5}, "percent_of_heat_by_branch": {"1": 9, "2": 8, "3": 6, "4": 6, "5": 7, "6": 6, "7 to 42": 58}, "modes_that_carry_the_most_heat": [{"branch": 1, "at": "q = (1/9, 0, 0)", "equivalent_wavevectors": 6, "frequency_cm-1": 31, "speed_km_per_s": 3.5, "lifetime_ps": 12, "percent_of_heat": 1.2}, {"branch": 2, "at": "q = (1/9, 0, 2/3)", "equivalent_wavevectors": 6, "frequency_cm-1": 74, "speed_km_per_s": 6.8, "lifetime_ps": 3.9, "percent_of_heat": 1.0}, {"branch": 2, "at": "q = (0, 0, 1/3)", "equivalent_wavevectors": 2, "frequency_cm-1": 13, "speed_km_per_s": 2.9, "lifetime_ps": 87, "percent_of_heat": 0.8}, {"branch": 1, "at": "q = (0, 0, 1/3)", "equivalent_wavevectors": 2, "frequency_cm-1": 13, "speed_km_per_s": 2.9, "lifetime_ps": 87, "percent_of_heat": 0.8}, {"branch": 7, "at": "q = (1/9, 0, 0)", "equivalent_wavevectors": 6, "frequency_cm-1": 148, "speed_km_per_s": 10, "lifetime_ps": 1.7, "percent_of_heat": 0.8}, {"branch": 8, "at": "q = (1/9, 1/9, 1/3)", "equivalent_wavevectors": 12, "frequency_cm-1": 224, "speed_km_per_s": 10, "lifetime_ps": 0.87, "percent_of_heat": 0.7}, {"branch": 8, "at": "q = (1/9, 1/9, 2/3)", "equivalent_wavevectors": 12, "frequency_cm-1": 224, "speed_km_per_s": 9.7, "lifetime_ps": 0.81, "percent_of_heat": 0.6}, {"branch": 7, "at": "q = (0, 1/9, 1/3)", "equivalent_wavevectors": 6, "frequency_cm-1": 147, "speed_km_per_s": 10, "lifetime_ps": 1.3, "percent_of_heat": 0.6}], "heat_capacity_weighted_anharmonic_linewidth_percent_of_frequency": 3.0, "cubic_forces_at_classical_thermal_displacements_percent_of_harmonic": 18, "four_phonon_percent_of_heat_carrying_phonons_scattering": 20, "tunnelling_percent_of_conductivity": 12}, "ground_state": {"method": "r²SCAN", "program": "dft", "energy_above_hull_meV_per_atom": 0, "magnetic_order": "none"}, "notes_on_the_results": {"notes": ["The isotopes' scattering is by Tamura's formula, with each atom's density of modes from our own sum over 23,809 wavevectors, in place of phono3py's widths.", "The four-phonon rates are our own sum of the golden rule. Beside the quartic constants, their amplitude has the cubic ones in second order, which cancel much of the quartic term where stiff bonds swing.", "Resonances, which the three-phonon rates already count, are subtracted from the four-phonon ones, and a rate that then falls below zero is set to zero.", "The conductivity along c may not be converged, since the mesh of phonons has no more wavevectors along c than the coarser one that checks it.", "The conductivity would be 34% higher without four-phonon scattering, and 2% lower in the relaxation-time approximation.", "Tunnelling isn't calculated again for the mean values without four-phonon scattering, with one isotope of each element and in grains, but is held at 0.80 W/(m K).", "By the fitted force constants, the lowest optical mode at Γ is 81 cm⁻¹, moving the atoms mostly perpendicular to c, with 69% of its kinetic energy on O, 17% on Be and 14% on B; and the lowest mode of the waves that double the cell, at q = (0, 1/2, 1), is 25 cm⁻¹, with 56% of its kinetic energy on F and 33% on O. Under 40 cm⁻¹ the fit can be off by tens of cm⁻¹, and can hide a weak instability.", "In its harmonic spectrum, by frozen waves, a mode at Γ or on the zone's boundary is too soft, beside the calculation's noise, to be sure of its frequency or that it's real."]}, "run_times": {"this_property": ["Drawing of randomly displaced supercells: 2 s on 4 vCPUs (AMD EPYC).", "r²SCAN single point, 36 runs: from 5 s to 13 s (both of those: 70 atoms, 6 k-points) on 16 vCPUs, summing to 5.6 min.", "r²SCAN single point, 54 runs: from 8 s (42 atoms, 6 k-points) to 19 s (70 atoms, 4 k-points) on 4 vCPUs (AMD EPYC), summing to 12 min.", "r²SCAN DFPT permittivity and Born charges with their ground state (14 atoms, 64 k-points, further k-points of its own for the field's response): 8 s on 16 vCPUs (AMD EPYC).", "phono3py and our own script, phonon Boltzmann transport with three-phonon scattering and randomly sampled four-phonon processes, after a fit of force constants to given forces (14 atoms, 729 three-phonon q-points): 29 min on 16 vCPUs (AMD EPYC).", "Together these used 10 vCPU-hours."]}}